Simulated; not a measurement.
{"formula": "Co(VO)2(PO4)2", "space_group": "P2_1/c", "property": "orbital make-up of the electronic states", "method": {"name": "r²SCAN+U (U = 2.3 eV on Co and 1 eV on V), with Löwdin's projections of the states", "program": "our DFT code", "known_error": "In our tests on eleven compounds of Cr to Ni, VASP's U, which acts on other orbitals than our DFT code's, gave the d states 1 to 9 points more of the valence edge, in one made the lowest empty state another band's, and moved the d states' centre up by up to 0.4 eV and the anion's p down by up to 0.6 in the five where those were compared, while another choice of orbitals often changes a share by 10 to 60% of itself."}, "notes": ["Our DFT code projects the states on free atoms' orbitals, made orthogonal by Löwdin's method, and our own script averages over energy, so counts and shares are approximate.", "A shell's centre is the mean energy of the middle 80% of its filled states, over all its element's atoms, and its marks are the means around their 10% and 90% points. Its count includes its share of the bonds, so a formally empty shell has one too.", "What a shell has below the lowest energy that is counted, as in the 2s bands of N, O and F, is left out, so its count can be short.", "Energies are from the valence-band top, and states are counted down to −12 eV. A shell may have gaps between its marks, so its centre is a mean and needn't be a level. Weight in a distant band can pull a mark far out, and the centre too.", "The U lowers the filled states of the shell that it acts on and raises the empty ones, so these figures depend on its size.", "The shares of the highest filled and the lowest empty state are means over any states that are degenerate with them. Those within 0.3 eV can differ, since a flatter band nearby can outweigh that state.", "The rest of the states lies in shells that aren't named, such as most elements' outer s, or in no orbital, as between the atoms. Most metals' empty p shells aren't projected on, so their neighbours' counts and shares take in part of that weight.", "The remaining notes are on the crystal's structure and ground state.", "In our tests on oxides, the gap in r²SCAN with a U missed measured ones by 0.5 eV on average, and was about as often too wide as too narrow.", "r²SCAN+U can choose the wrong magnetic order, or give one to a crystal that really has none."], "caution": "The crystal's structure or ground state is in some doubt; see the notes after the results.", "structure": {"cell": {"a": 6.341, "b": 7.333, "c": 7.349, "beta": 89.9}, "sites": [["Co", "2a", 0, 0, 0], ["V", "4e", 0.2592, 0.2203, 0.3304], ["P", "4e", 0.2512, 0.6218, 0.1253], ["O", "4e", 0.0572, 0.7502, 0.6199], ["O", "4e", 0.2245, 0.0055, 0.7923], ["O", "4e", 0.2334, 0.1628, 0.1135], ["O", "4e", 0.2617, 0.5089, 0.9519], ["O", "4e", 0.4434, 0.7451, 0.1448]], "relaxed_in": "r²SCAN+U (U = 2.3 eV on Co and 1 eV on V)", "starting_structure": "a calculated one from the Materials Project"}, "values": {"filled_shells": {"Co 3d": {"electrons_per_atom": 7.1, "centre_eV": -3.16, "lower_mark_eV": -6.1, "upper_mark_eV": -1.1}, "V 3d": {"electrons_per_atom": 3.0, "centre_eV": -3.49, "lower_mark_eV": -6.9, "upper_mark_eV": -0.1}, "P 3p": {"electrons_per_atom": 1.0, "centre_eV": -6.42, "lower_mark_eV": -7.6, "upper_mark_eV": -3.4}, "O 2p": {"electrons_per_atom": 5.0, "centre_eV": -4.14, "lower_mark_eV": -7.5, "upper_mark_eV": -1.8}}, "shares_within_0.3_eV_of_the_valence_band_top_percent": {"V 3d": 68, "O 2p": 28, "P 3p": 1, "Co 3d": 1, "the rest": 3}, "shares_within_0.3_eV_of_the_conduction_band_bottom_percent": {"V 3d": 74, "O 2p": 21, "P 3p": 1, "Co 3d": 1, "the rest": 4}, "shares_of_the_highest_filled_state_percent": {"V 3d": 65, "O 2p": 31, "Co 3d": 1, "the rest": 3}, "shares_of_the_lowest_empty_state_percent": {"V 3d": 76, "O 2p": 19, "P 3p": 1, "the rest": 3}}, "ground_state": {"method": "r²SCAN+U", "program": "our DFT code", "energy_above_hull_meV_per_atom": 0, "magnetic_order": "antiferromagnetic"}, "notes_on_the_results": {"notes": ["The remaining notes are on the crystal's structure and ground state.", "The electrons with a U may settle in several states, and this is the lowest that a search found in this cell."]}, "run_times": {"this_property": ["Our DFT code, r²SCAN+U single point with density of states (60 atoms, 48 k-points, 320-point k-mesh for the density of states, spin-polarised): 7.9 min on 16 vCPUs (AMD EPYC)."]}}